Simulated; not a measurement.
{"formula": "Nb2Cr3Si3", "space_group": "Amm2", "property": "electric field gradients and quadrupole couplings", "method": {"name": "r²SCAN", "program": "dft", "known_error": "In our tests on 74 crystals, none a known magnet or with a U, 83 quadrupole couplings lay typically 10% from the measured ones, but small ones can be far off, and in four salts with nearly degenerate d orbitals Fe's Mössbauer splittings were mostly 1.6 to 3 times too large."}, "notes": ["The gradients are for atoms at rest. Vzz is the tensor's principal value of largest size. A coupling is the size of eQVzz/h, for the isotope's tabulated quadrupole moment Q (Stone, IAEA, INDC(NDS)-0833, 2021). A site's number counts its element's sites in the structure's order.", "The remaining notes are on the crystal's structure and ground state.", "r²SCAN puts the magnetic metals Cr, Fe and Co too low in energy beside many of their compounds, so one that has been made can seem unstable, most of all where that element is among its competing phases.", "A non-collinear magnetic order, of which none was calculated, may be lower.", "r²SCAN can give a metal moments that are too large, or that the real one lacks, and can choose the wrong order.", "r²SCAN's large moments on Cr made several metals' volumes over 5% too large in our tests."], "caution": "Some of these results are doubtful; see the notes after them.", "values": {"sites": {"Nb1": {"Vzz_1e21_V_per_m2": -4.14, "asymmetry": 0.58, "Vzz_axis": "along b (towards a neighbouring Si)", "isotope": "93Nb", "quadrupole_coupling_size_MHz": 32.0, "highest_NQR_line_MHz": 5.19}, "Nb2": {"Vzz_1e21_V_per_m2": 5.43, "asymmetry": 0.03, "Vzz_axis": "along c (towards a neighbouring Si)", "isotope": "93Nb", "quadrupole_coupling_size_MHz": 42.1, "highest_NQR_line_MHz": 7.01}, "Nb3": {"Vzz_1e21_V_per_m2": -1.44, "asymmetry": 0.42, "Vzz_axis": "towards a neighbouring Si", "isotope": "93Nb", "quadrupole_coupling_size_MHz": 11.2, "highest_NQR_line_MHz": 1.83}, "Cr1": {"Vzz_1e21_V_per_m2": 1.11, "asymmetry": 0.59, "isotope": "53Cr", "quadrupole_coupling_size_MHz": 4.04, "highest_NQR_line_MHz": 2.13}, "Cr2": {"Vzz_1e21_V_per_m2": -1.61, "asymmetry": 0.64, "isotope": "53Cr", "quadrupole_coupling_size_MHz": 5.82, "highest_NQR_line_MHz": 3.1}, "Si1": {"Vzz_1e21_V_per_m2": 3.29, "asymmetry": 0.04}, "Si2": {"Vzz_1e21_V_per_m2": 2.26, "asymmetry": 0.16}, "Si3": {"Vzz_1e21_V_per_m2": 4.76, "asymmetry": 0.15}, "Si4": {"Vzz_1e21_V_per_m2": -2.22, "asymmetry": 0.88}}}, "structure": {"cell": {"a": 4.89, "b": 12.668, "c": 7.188}, "sites": [["Nb", "2a", 0, 0, 0], ["Nb", "2b", 0.5, 0, 0.4697], ["Nb", "4d", 0, 0.1238, 0.3553], ["Cr", "4e", 0.5, 0.1253, 0.1062], ["Cr", "8f", 0.254, 0.1651, 0.7329], ["Si", "2a", 0, 0, 0.641], ["Si", "2b", 0.5, 0, 0.8361], ["Si", "4d", 0, 0.2022, 0.0306], ["Si", "4e", 0.5, 0.2028, 0.4299]], "relaxed_in": "r²SCAN", "starting_structure": "a calculated one from the Materials Project"}, "ground_state": {"method": "r²SCAN", "program": "dft", "energy_above_hull_meV_per_atom": 51, "magnetic_order": "antiferromagnetic"}, "notes_on_the_results": {"notes": ["By Löwdin's projections, Nb1's d orbitals hold 4.46 electrons, and dxy + dx²−y² − (dxz + dyz)/2 − dz² is −0.09, with z along the axis of Vzz; Nb2's d orbitals hold 4.40 electrons, and dxy + dx²−y² − (dxz + dyz)/2 − dz² is +0.07, with z along the axis of Vzz; Nb3's d orbitals hold 4.48 electrons, and dxy + dx²−y² − (dxz + dyz)/2 − dz² is −0.04, with z along the axis of Vzz. These counts move charge from anions to cations, so they compare only between sites with like neighbours, and to about 0.03 electron. A positive imbalance makes Vzz more positive, but uneven p orbitals, which aren't counted, often outweigh it.", "At Cr1, Cr2, Si1, Si2, Si3 and Si4, a coarser mesh of k-points may change the gradient by up to a quarter, or by 0.04 × 10²¹ V/m² where it is small.", "The gradients are those of the magnetic state, whose order, uneven filling of the orbitals or slight distortion can give a site a gradient or an asymmetry that the structure's symmetry forbids. Where it makes a site's atoms differ, the largest is given. Vzz runs from −1.61 to −1.28 at Cr2. An NQR line leaves out the hyperfine field of that order, which would split it.", "Where the asymmetry is near 1, Vzz's sign and axis say little.", "The remaining notes are on the crystal's structure and ground state.", "In its magnetic order, a distortion strains the crystal by up to 0.4% and shifts atoms by up to 0.04 Å, which is averaged out in the structure that is given."]}, "run_times": {"this_property": ["r²SCAN single point with electric field gradients, 2 runs (16 atoms, spin-polarised): 5.5 min (384 k-points) and 9.2 min (840 k-points) on 16 vCPUs (Intel Xeon).", "r²SCAN single point (16 atoms, 480 k-points, spin-polarised): 7.4 min on 16 vCPUs (Intel Xeon).", "Together these used 5.9 vCPU-hours."]}}